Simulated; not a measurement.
{"material": "amorphous SiO₂/largely crystalline HfO₂ with an oxide layer of 75% Sr and 25% B", "family": "dipole layers between amorphous silica and largely crystalline hafnia", "design": {"dopant": "B", "codopant": "Sr", "share": 75}, "added_cations_1e14_per_cm2": {"B": 1.81, "Sr": 5.44}, "method": "Learned potentials made this structure. NEP89 quenched the two films, and PET-MAD relaxed them, and then, with every mass set to 25 u, melted the middle of the stack at 5000 K, held it at 3200 K for 4.5 ps, cooled it to 1400 K in 9 ps and then to 100 K, and relaxed it. r²SCAN at 500 eV (PAW, Γ point, dipole correction) then relaxed it for up to 12 steps, towards 0.12 eV/Å. Atoms tagged 0 stayed where the potentials put them, and those tagged 2 moved as one body. The undoped stacks' and crystalline oxides' values were calculated beforehand in the DFT code, with the same PAW files. A threshold shift is the vacuum step of a blank, which is the same stack with a layer of HfO₂, less this stack's.", "check_against_measurements": "This method missed its check: for six elements, differences between mean shifts were 0.32 V off, where 0.25 was allowed and predicting no change gives 0.44. That supports a large change's direction, and not its size. The other quantities are unchecked. No measured shift was compared for B. Measured with Sr alone, in other stacks: the most negative of five caps of unknown dose (Kirsch et al., Applied Physics Letters, 2008), whose shifts were 0.25 to 0.6 V in size (Sivasubramani et al., VLSI Symposium 2007).", "limits": "There is no silicon channel, gate metal or fixed charge, and the layer was put at the interface by hand. The potentials have no explicit long-range electrostatics. PET-MAD's energies favour large dipoles more than r²SCAN's do, so it probably exaggerates differences between layers. The slab's free faces can set its gap. The melt's height is fixed by an assumed volume for each oxide, which the added thickness mostly repeats.", "note": "This is one small glass. Its step scatters from glass to glass by 0.6 to 1.2 V, depending on the layer, so only the mean of many is a prediction. A state's shares are as the DFT code divides it among the atoms, and another division would give other shares.", "zero_of_the_shifts": "The blank only adds HfO₂ to HfO₂, which should shift nothing, yet its vacuum step lies 0.26 ± 0.05 V from that of the stack with no layer, for an unknown cause. So the zero of these shifts is unsure by about that much, and those from the blank were mostly more negative than the measured ones.", "threshold_shift_of_all_cells_V": {"mean": -0.932, "standard_error": 0.089, "cells": 127, "mean_from_the_stack_with_no_layer": -0.661}, "r2SCAN": {"vacuum_step_hafnia_less_silica_eV": -0.3, "slab_gap_eV": 4.084, "highest_filled_state_shares": {"O": 0.95, "Si": 0.02, "Hf": 0.0, "Sr": 0.02, "B": 0.0}, "lowest_empty_state_shares": {"O": 0.67, "Si": 0.23, "Hf": 0.04, "Sr": 0.05, "B": 0.01}, "threshold_shift_V": -1.095, "largest_force_left_eV_per_angstrom": 0.225, "dopants": {"B": {"effective_coordination_number": 2.89, "oxygen_bond_angstrom": 1.378, "share_of_its_oxygens_on_Si": 0.33, "share_of_its_oxygens_on_Hf": 0.33}, "Sr": {"effective_coordination_number": 4.95, "oxygen_bond_angstrom": 2.549, "share_of_its_oxygens_on_Si": 0.58, "share_of_its_oxygens_on_Hf": 0.54}}, "Si_O_Si_bridges": 41, "oxygens_on_one_Si": 14, "O_O_bonds": 0}, "structure_from_the_learned_potentials": {"cell_angstrom": [10.5, 10.5, 29.0], "elements": "O O Si O Si O O O O O Si Si O O O O O O O Si O O Si O O O O O Si O O O O Si O Si O Si O O Si O O O Si O O O Si O Si Si Si Si Si O O O O O O O O O Si Si Si Si O Si O Si O O O Hf O O O O O O O Hf Hf O O O O O Hf Hf O O O O O O Hf Hf O O Hf O Hf O O Hf Hf O Hf Hf O O Hf O Hf O O Hf O O O O O O Hf O Hf O O Hf O O O Hf O Hf Hf O O Hf Hf O O Sr Sr O B O B Sr Sr Sr O O O O O Sr O", "tags": "11101100100001111100010011001010101110101001101101000000001100000111111121221212111222211121221111211111122112211222122221212222112211121122211211111111111111111", "positions_angstrom": [[2.384, 3.089, 12.553], [10.186, 4.799, 9.562], [1.361, 0.823, 9.385], [2.556, 7.418, 8.782], [2.868, 2.814, 14.191], [10.131, 0.096, 12.43], [2.048, 0.667, 7.955], [3.734, 3.728, 6.022], [1.432, 9.721, 9.9], [0.396, 8.59, 7.738], [4.088, 7.032, 8.432], [5.14, 9.681, 6.903], [4.251, 5.845, 7.344], [7.147, 9.15, 18.156], [5.221, 0.523, 11.947], [8.277, 4.491, 12.436], [0.317, 7.358, 10.09], [3.72, 6.622, 12.288], [7.866, 5.01, 7.632], [4.957, 4.532, 6.706], [5.914, 10.472, 8.104], [8.339, 10.409, 9.171], [1.022, 4.642, 8.595], [4.654, 8.32, 7.642], [8.372, 1.7, 11.004], [6.25, 9.052, 10.25], [7.579, 8.41, 7.933], [7.849, 2.363, 8.372], [9.376, 5.433, 13.258], [9.134, 9.117, 5.861], [4.288, 3.662, 14.51], [1.551, 3.405, 7.683], [7.095, 4.182, 10.031], [1.189, 8.236, 9.086], [7.614, 9.859, 12.263], [10.016, 6.066, 10.583], [5.326, 8.417, 12.578], [7.139, 3.821, 8.452], [4.153, 4.128, 11.107], [9.204, 5.132, 5.49], [2.68, 3.353, 10.967], [6.347, 9.361, 5.827], [3.873, 10.435, 6.23], [2.059, 4.461, 9.891], [6.043, 9.68, 11.774], [7.524, 7.031, 5.746], [6.073, 5.635, 11.89], [2.515, 0.49, 17.678], [2.306, 0.413, 6.372], [2.279, 1.831, 10.345], [7.704, 5.474, 6.084], [7.001, 9.549, 8.928], [0.225, 5.644, 5.877], [2.143, 3.384, 6.142], [7.676, 8.526, 6.308], [5.615, 3.677, 7.923], [6.231, 4.824, 5.677], [2.024, 1.841, 5.638], [4.728, 6.478, 9.804], [10.373, 1.474, 9.263], [0.423, 7.21, 5.421], [0.58, 5.734, 7.471], [1.295, 9.807, 5.706], [1.266, 4.502, 5.312], [0.193, 8.676, 6.146], [4.592, 5.725, 11.242], [7.461, 5.207, 11.214], [8.736, 1.434, 9.446], [8.42, 6.386, 10.657], [8.669, 0.714, 12.344], [8.138, 1.491, 13.62], [7.083, 0.052, 17.225], [9.122, 6.868, 21.853], [0.373, 0.164, 19.963], [7.373, 9.621, 23.626], [5.626, 8.332, 23.247], [3.854, 0.265, 19.973], [2.127, 4.348, 21.663], [4.004, 3.018, 19.916], [3.877, 1.938, 23.685], [5.819, 5.62, 17.975], [1.736, 3.4, 15.13], [5.215, 3.224, 17.56], [9.129, 3.09, 23.251], [0.374, 0.504, 22.152], [5.631, 4.34, 21.666], [0.378, 1.938, 23.68], [9.111, 7.88, 19.245], [7.347, 0.122, 20.121], [3.988, 8.882, 18.07], [9.124, 8.333, 23.245], [7.342, 7.054, 18.473], [3.87, 9.622, 23.621], [7.374, 7.181, 23.673], [3.835, 5.55, 19.911], [5.692, 0.633, 17.955], [2.504, 3.08, 17.83], [5.624, 7.641, 19.43], [7.374, 5.749, 22.146], [5.571, 9.623, 19.516], [1.927, 5.676, 17.94], [0.009, 5.765, 12.115], [3.864, 6.872, 18.338], [7.418, 3.126, 19.398], [0.39, 6.965, 18.498], [3.872, 7.183, 23.672], [3.875, 4.378, 23.618], [2.043, 4.196, 19.403], [9.077, 9.91, 19.356], [0.37, 9.624, 23.617], [3.873, 5.752, 22.146], [5.168, 4.614, 16.157], [7.416, 5.619, 20.037], [7.379, 1.936, 23.688], [3.875, 0.504, 22.159], [0.376, 4.379, 23.614], [3.945, 1.824, 18.355], [5.628, 9.591, 21.668], [2.125, 6.871, 21.849], [5.629, 3.087, 23.253], [2.128, 1.619, 21.864], [0.317, 5.586, 20.028], [5.624, 6.865, 21.856], [9.084, 5.462, 17.862], [2.122, 9.594, 21.663], [9.127, 4.344, 21.663], [2.128, 3.09, 23.249], [5.628, 1.615, 21.871], [2.118, 9.774, 19.242], [0.405, 9.141, 17.901], [9.125, 1.619, 21.867], [7.376, 0.502, 22.16], [7.633, 7.311, 16.476], [0.223, 3.154, 19.137], [2.075, 7.778, 19.289], [2.124, 8.335, 23.242], [0.191, 7.364, 16.404], [5.742, 4.187, 19.51], [0.374, 5.754, 22.141], [7.379, 4.377, 23.621], [9.119, 9.594, 21.666], [9.082, 4.174, 19.556], [8.552, 5.73, 15.841], [0.375, 7.183, 23.668], [8.582, 0.58, 17.634], [1.946, 10.384, 12.689], [4.168, 9.834, 15.671], [3.228, 8.446, 13.75], [4.09, 7.865, 12.898], [9.98, 4.789, 14.607], [0.305, 8.788, 16.525], [6.164, 2.554, 12.97], [8.52, 9.166, 14.518], [0.655, 1.828, 16.773], [0.282, 9.664, 15.542], [8.644, 6.724, 13.924], [6.678, 10.258, 15.722], [3.986, 6.253, 16.34], [3.114, 1.228, 14.37], [1.829, 5.809, 15.186], [6.995, 4.62, 15.448]]}, "structure_after_r2SCAN": {"cell_angstrom": [10.5, 10.5, 29.0], "elements": "O O Si O Si O O O O O Si Si O O O O O O O Si O O Si O O O O O Si O O O O Si O Si O Si O O Si O O O Si O O O Si O Si Si Si Si Si O O O O O O O O O Si Si Si Si O Si O Si O O O Hf O O O O O O O Hf Hf O O O O O Hf Hf O O O O O O Hf Hf O O Hf O Hf O O Hf Hf O Hf Hf O O Hf O Hf O O Hf O O O O O O Hf O Hf O O Hf O O O Hf O Hf Hf O O Hf Hf O O Sr Sr O B O B Sr Sr Sr O O O O O Sr O", "tags": "11101100100001111100010011001010101110101001101101000000001100000111111121221212111222211121221111211111122112211222122221212222112211121122211211111111111111111", "positions_angstrom": [[2.233, 3.132, 12.398], [10.195, 4.761, 9.569], [1.336, 0.83, 9.362], [2.556, 7.418, 8.782], [2.675, 2.862, 14.002], [10.172, 0.163, 12.17], [2.048, 0.667, 7.955], [3.734, 3.728, 6.022], [1.427, 9.724, 9.881], [0.396, 8.59, 7.738], [4.088, 7.032, 8.432], [5.14, 9.681, 6.903], [4.251, 5.845, 7.344], [6.651, 9.334, 17.751], [5.146, 0.426, 11.93], [8.274, 4.415, 12.375], [0.324, 7.327, 10.077], [3.714, 6.642, 12.221], [7.866, 5.01, 7.632], [4.957, 4.532, 6.706], [5.914, 10.472, 8.104], [8.32, 10.42, 9.201], [1.022, 4.642, 8.595], [4.654, 8.32, 7.642], [8.366, 1.768, 10.994], [6.236, 9.015, 10.221], [7.579, 8.41, 7.933], [7.849, 2.363, 8.372], [9.302, 5.394, 13.188], [9.134, 9.117, 5.861], [3.833, 3.986, 14.405], [1.551, 3.405, 7.683], [7.061, 4.19, 10.006], [1.189, 8.236, 9.086], [7.605, 9.918, 12.186], [10.014, 6.039, 10.58], [5.393, 8.352, 12.568], [7.139, 3.821, 8.452], [4.149, 4.137, 11.07], [9.204, 5.132, 5.49], [2.687, 3.388, 10.868], [6.347, 9.361, 5.827], [3.873, 10.435, 6.23], [2.099, 4.532, 9.832], [6.037, 9.633, 11.736], [7.524, 7.031, 5.746], [6.078, 5.666, 11.876], [2.073, 0.641, 17.365], [2.306, 0.413, 6.372], [2.289, 1.861, 10.255], [7.704, 5.474, 6.084], [7.001, 9.549, 8.928], [0.225, 5.644, 5.877], [2.143, 3.384, 6.142], [7.676, 8.526, 6.308], [5.615, 3.677, 7.923], [6.231, 4.824, 5.677], [2.024, 1.841, 5.638], [4.75, 6.479, 9.785], [10.357, 1.478, 9.219], [0.423, 7.21, 5.421], [0.58, 5.734, 7.471], [1.295, 9.807, 5.706], [1.266, 4.502, 5.312], [0.193, 8.676, 6.146], [4.607, 5.717, 11.22], [7.438, 5.168, 11.204], [8.725, 1.451, 9.452], [8.421, 6.348, 10.651], [8.712, 0.754, 12.278], [8.264, 1.367, 13.676], [6.645, 0.281, 16.919], [8.667, 7.049, 21.539], [-0.078, 0.353, 19.651], [6.917, 9.802, 23.313], [5.17, 8.513, 22.933], [3.41, 0.476, 19.659], [1.672, 4.529, 21.349], [3.528, 3.197, 19.586], [3.421, 2.119, 23.372], [5.41, 5.801, 17.718], [1.368, 3.136, 14.841], [4.714, 3.451, 17.224], [8.673, 3.27, 22.937], [-0.081, 0.685, 21.838], [5.175, 4.521, 21.352], [-0.077, 2.119, 23.366], [8.66, 8.082, 18.916], [6.903, 0.291, 19.786], [3.529, 9.07, 17.849], [8.668, 8.514, 22.931], [6.899, 7.246, 18.169], [3.414, 9.803, 23.307], [6.918, 7.361, 23.36], [3.409, 5.729, 19.624], [5.242, 0.843, 17.625], [1.968, 3.243, 17.53], [5.212, 7.848, 19.14], [6.919, 5.93, 21.833], [5.12, 9.83, 19.207], [1.499, 5.842, 17.662], [0.006, 5.722, 12.12], [3.413, 7.064, 18.09], [6.956, 3.318, 19.064], [-0.047, 7.142, 18.212], [3.416, 7.363, 23.359], [3.419, 4.558, 23.305], [1.571, 4.345, 19.119], [8.645, 10.098, 19.07], [-0.085, 9.804, 23.304], [3.417, 5.932, 21.833], [4.857, 4.9, 15.905], [6.977, 5.813, 19.727], [6.923, 2.117, 23.374], [3.42, 0.685, 21.845], [-0.079, 4.56, 23.3], [3.451, 2.031, 18.002], [5.173, 9.772, 21.354], [1.67, 7.051, 21.535], [5.173, 3.267, 22.94], [1.672, 1.799, 21.551], [-0.128, 5.772, 19.725], [5.169, 7.045, 21.543], [8.704, 5.656, 17.6], [1.666, 9.775, 21.349], [8.671, 4.524, 21.35], [1.672, 3.271, 22.935], [5.172, 1.796, 21.558], [1.687, 9.955, 18.95], [0.002, 9.312, 17.608], [8.67, 1.8, 21.553], [6.921, 0.682, 21.846], [7.181, 7.4, 16.142], [-0.244, 3.321, 18.908], [1.631, 7.952, 19.012], [1.668, 8.515, 22.928], [-0.151, 7.53, 16.113], [5.277, 4.356, 19.222], [-0.082, 5.934, 21.827], [6.924, 4.558, 23.308], [8.663, 9.774, 21.352], [8.628, 4.35, 19.272], [8.19, 5.812, 15.61], [-0.08, 7.364, 23.355], [8.164, 0.752, 17.317], [1.96, 10.462, 12.469], [3.784, 9.849, 15.514], [3.182, 8.584, 13.484], [4.084, 7.896, 12.778], [9.738, 4.778, 14.619], [0.029, 8.937, 16.237], [5.97, 1.99, 13.59], [8.262, 9.174, 14.42], [0.117, 1.826, 16.423], [0.092, 9.816, 15.263], [8.522, 6.723, 13.734], [6.278, 10.608, 15.368], [3.616, 6.535, 16.1], [3.306, 1.379, 14.139], [1.517, 5.591, 15.166], [6.681, 4.645, 15.228]]}, "run_times": ["melt and quench of 2 cells with the learned potential PET-MAD, 64 runs (161 atoms): 2,542 to 6,473 s each on 4 vCPUs (AMD EPYC, Intel Xeon).", "r²SCAN relaxation, 127 runs (161 atoms): 115 to 875 s each on 16 vCPUs (AMD EPYC, Intel Xeon).", "HSE06 single point, 4 runs (161 atoms): 391 to 465 s each on 16 vCPUs (AMD EPYC)."]}